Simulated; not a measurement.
{"formula": "Ca3In2NpN6", "space_group": "C2/m", "property": "refractive index and optical absorption", "method": {"name": "r²SCAN by independent particles, moved to HSE06's gap, without excitons, local fields, phonons or spin–orbit coupling", "program": "dft", "known_error": "We have no test on magnets, and in our tests on 54 other crystals with direct gaps over 1.2 eV, it missed the refractive index measured below the gap by 3% on average."}, "notes": ["In a magnet one shift for all transitions is crude, and those within an ion's own shell, which colour many such crystals, are missing. With Np, spin–orbit coupling could lower the edge by anything from almost nothing to about 1.2 eV, and no value from this spectrum is corrected for that. If p, d or f levels of Np form a band edge, spin–orbit coupling mixes them, which can brighten a weak or forbidden transition, though not one that parity forbids, and can shrink the spread between polarisations. r²SCAN misplaces the f levels of Np, so the transitions from or to them are unreliable.", "Spin–orbit coupling, which is left out, splits a partly filled f shell, and may change the gap and this spectrum markedly.", "The onsets share the error of HSE06's gap. We have no test on such magnets, and in our tests on four magnetic dioxides of actinides HSE06 missed the measured gap by 0.3 eV on average.", "The remaining notes are on the crystal's structure and ground state.", "A partly filled 5f shell has several states in r²SCAN, and a calculation can end in one that is up to 0.1 eV per atom above the lowest, with another gap and another ranking of the magnetic orders.", "The ground state's moments on neptunium are the spins alone, without the orbital moments that spin–orbit coupling brings. The real moments on neptunium, and their order, may be quite different, or they may vanish.", "r²SCAN puts the filled 5f levels of neptunium too high and the empty ones too low, so the real gap may be much wider than r²SCAN's.", "With spin–orbit coupling a gap in r²SCAN is usually too narrow, so it needn't be nearer the real one than the gap without.", "r²SCAN can choose the wrong magnetic order, or give one to a crystal that really has none."], "caution": "The crystal's structure or ground state is in some doubt; see the notes after the results.", "structure": {"cell": {"a": 5.767, "b": 10.073, "c": 5.953, "beta": 108.37}, "sites": [["Ca", "2a", 0, 0, 0], ["Ca", "4g", 0, 0.3287, 0], ["In", "4h", 0, 0.1673, 0.5], ["Np", "2d", 0, 0.5, 0.5], ["N", "4i", 0.2658, 0, 0.7237], ["N", "8j", 0.2346, 0.3427, 0.7273]], "relaxed_in": "r²SCAN", "starting_structure": "a calculated one from the Alexandria database"}, "values": {"refractive_index_at_long_wavelengths": 2.63, "electronic_permittivity": 6.89, "refractive_index_at_589_nm": 2.84, "refractive_index_at_589_nm_by_polarisation": {"nearly perpendicular to the ab plane": 2.71, "along b": 2.87, "at 5° from a": 2.92}, "birefringence_at_long_wavelengths": 0.14, "birefringence_at_589_nm": 0.213, "abbe_number": 7.6, "onset_of_direct_absorption_at_1_per_μm_eV": 2.8, "onset_above_band_gap_eV": 0.07, "onset_of_direct_absorption_at_10_per_μm_eV": 2.87, "direct_absorption_at_589_nm_per_μm": 0, "efficiency_of_an_ideal_solar_cell_0.5_μm_thick_by_direct_absorption_percent": 6.9}, "ground_state": {"method": "r²SCAN", "program": "dft", "energy_above_hull_meV_per_atom": 24, "magnetic_order": "antiferromagnetic", "kind_of_order_is_decided_in_this_method": false}, "notes_on_the_results": {"notes": ["Every transition is moved up by 0.87 eV, which makes the least direct gap 2.80 eV, as in HSE06. The band gap in HSE06 is 2.73 eV, and without phonons nothing is absorbed between the two.", "The transition across r²SCAN's least direct gap is weak: its Kane energy 2|p|²/m is 0.72 eV, as a mean over polarisations. That is summed over the 2 transitions within about 0.03 eV of the lowest. The first transition at that point whose mean Kane energy is 1 eV or more lies 2.59 eV higher. But absorption is strong just above that gap, so the transition across the least direct gap doesn't describe the edge.", "Some polarisation reaches 1 per μm at 2.80 eV, and at 2.93 eV all of them do, a spread of 0.13 eV. The first polarisation lies at 10° from a and the last nearly perpendicular to the ab plane, 89° apart.", "Up to 10 eV, the mean ε₂, smoothed by 0.1 eV, has peaks of 5.3 at 3.4 eV, 9.3 at 5.4 eV, 9.1 at 6.1 eV and 6.8 at 8.0 eV.", "Sunlight (AM1.5G) offers 3.7 mA/cm² above the band gap of 2.73 eV, of which a film 500 nm thick on a mirror, with no reflection at its front, absorbs 3.1 by direct transitions. With only the radiative loss of a perfect absorber with that gap, a film's efficiency would be 6.9%.", "The remaining notes are on the crystal's structure and ground state.", "The magnetic order is undecided, since the lowest states are too close to rank with confidence.", "The gap depends on the order: in r²SCAN and on the same k-points, another state, with a net moment of 1.0 μB per formula unit, has a gap that is 0.10 eV narrower."]}, "run_times": {"this_property": ["HSE06 single point with band energies, 2 runs (24 atoms, 24 k-points, bands at 7 k-points, spin-polarised): 10 to 11 min each on 16 vCPUs (Intel Xeon).", "PBEsol+U single point, 2 runs (24 atoms, 12 k-points, spin-polarised): 39 to 43 s each on 4 vCPUs (Intel Xeon).", "PBEsol+U search for the lowest filling of the orbitals (24 atoms, 12 k-points, spin-polarised, light settings): 28 s on 4 vCPUs (Intel Xeon).", "r²SCAN single point with independent-particle optics, 2 runs (24 atoms, 144 k-points, spin-polarised): 2.4 min (1 k-point for the optics, 89 empty bands) and 62 min (125 empty bands, k·p interpolation between the k-points) on 16 vCPUs (Intel Xeon).", "Together these used 23 vCPU-hours."]}}